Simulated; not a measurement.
{"formula": "Sc2RuAl3", "space_group": "R-3m", "property": "Bader charges", "method": {"name": "r²SCAN, with Bader's analysis of the density", "program": "our DFT code", "known_error": "In our tests on over 100 crystals, our DFT code's and VASP's mean charges of an element differed by 0.01 e in the median, and by about 0.3 e at most, in perchlorates, where our DFT code's match a calculation with all the electrons."}, "notes": ["A Bader charge is not an oxidation state: in a salt it's usually smaller, and in an alloy it also counts how the atoms share the space.", "Our own script averages the atoms' charges, and gives any maximum of the density on a bond between two like atoms of a non-metal or metalloid to those atoms.", "Electrons between the atoms, as in an electride, count as an atom's unless the density has a maximum there."], "caution": "The crystal's structure or ground state is in some doubt; see the notes after the results.", "structure": {"cell": {"a": 5.277, "c": 12.775}, "sites": [["Sc", "6c", 0, 0, 0.3722], ["Ru", "3a", 0, 0, 0], ["Al", "9d", 0.5, 0, 0.5]], "relaxed_in": "r²SCAN", "starting_structure": "a calculated one from the Alexandria database"}, "values": {"mean_charges_e": {"Sc": 1.48, "Ru": -3.63, "Al": 0.23}, "mean_basin_volumes_Å3": {"Sc": 11.9, "Ru": 32.9, "Al": 15.3}}, "ground_state": {"method": "r²SCAN", "program": "our DFT code", "energy_above_hull_meV_per_atom": 35, "magnetic_order": "none"}, "notes_on_the_results": {"notes": ["The remaining notes are on the crystal's structure and ground state.", "The crystal lies 35 meV per atom above another structure of this formula, one from the Materials Project in space group P6_3/mmc."]}, "run_times": {"this_property": ["Our DFT code, r²SCAN single point with Bader charges (6 atoms, 1,024 k-points): 46 s on 4 vCPUs (Intel Xeon)."]}}